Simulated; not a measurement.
{"formula": "TaNbVW", "space_group": "Pmmm", "property": "plasma frequency and Fermi velocity", "method": {"name": "r²SCAN", "program": "The DFT code and BoltzTraP2 26.3.1", "known_error": "In our tests on 28 metals, its plasma frequencies missed the measured ones by 13% in the median and were mostly too high, most of all in the magnets Fe and FeSn, at 1.7 and 2.6 times the measured."}, "notes": ["BoltzTraP2 interpolated the bands from 2321 irreducible k-points. The sums over the Fermi surface are at 300 K, without spin–orbit coupling. The plasma frequency is Drude's, unscreened. All electrons are taken to have one mean free path λ, which isn't calculated. Correlations that make electrons heavier are left out.", "These are the figures of the magnetic order that is given, and can change much with that order.", "The remaining notes are on the crystal's structure and ground state.", "r²SCAN can give a metal moments that are too large, or that the real one lacks, and can choose the wrong order."], "values": {"plasma_frequency_eV": 4.23, "rms_fermi_velocity_1e5_m_per_s": 3.99, "resistivity_times_mean_free_path_1e-16_ohm_m2": 12.8, "lowest_plasma_frequency_eV": 3.96, "highest_plasma_frequency_eV": 4.37, "resistivity_times_mean_free_path_along_best_axis_1e-16_ohm_m2": 12.3, "resistivity_times_mean_free_path_along_worst_axis_1e-16_ohm_m2": 13.7}, "structure": {"cell": {"a": 3.213, "b": 4.534, "c": 4.543}, "sites": [["Ta", "1a", 0, 0, 0], ["Nb", "1g", 0, 0.5, 0.5], ["V", "1d", 0.5, 0, 0.5], ["W", "1f", 0.5, 0.5, 0]], "relaxed_in": "r²SCAN", "starting_structure": "a calculated one from the Alexandria database"}, "ground_state": {"method": "r²SCAN", "program": "dft", "energy_above_hull_meV_per_atom": 79, "magnetic_order": "antiferromagnetic"}, "notes_on_the_results": {"notes": ["The plasma frequency is 4.37 eV along b, 4.34 along a and 3.96 along c, with a root mean square of 4.23. On their own k-mesh, these sums have 0.71 states per eV and atom at the Fermi level.", "The resistivity times λ is 12.3 × 10⁻¹⁶ Ω m² along a, 12.5 along b and 13.7 along c, with a harmonic mean of 12.8."]}, "run_times": {"this_property": ["r²SCAN single point with band energies, 16 runs (16 atoms, 864 k-points, spin-polarised): from 75 s to 4.0 min (both of those: bands at 320 k-points) on 16 vCPUs, summing to 41 min.", "BoltzTraP2, band interpolation and Boltzmann transport, 5 runs (16 atoms, 26 bands): from 4 s (54 irreducible k-points) to 37 s (2,321 irreducible k-points) on 4 vCPUs (AMD EPYC), summing to 62 s.", "Together these used 11 vCPU-hours."]}}